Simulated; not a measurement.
{"formula": "La7Sb", "space_group": "Fm-3m", "property": "relaxed structure and formation energy", "method": {"name": "r²SCAN", "program": "dft", "known_error": "On alloys and other crystals with few anions or none in our tests, it missed measured formation enthalpies by 0.05 eV per atom and volumes by 1.5% on average. Its competing phases and elements may have used any of our builds. Put on one zero, their energies agreed within 0.13 meV per atom in nine of ten, but about one magnetic run in fifty ended in another state."}, "notes": ["A learned potential took the relaxation's first steps, and DFT finished it. No distortion of lower symmetry was looked for, except any that an order of spins or orbitals brings, so the crystal may be unstable against one.", "The values with spin–orbit coupling rest on a further run, with no atom moved. All the others leave it out.", "The hull is built from a list of measured and predicted phases of these elements, in the same method. Most of those were relaxed by a learned potential and then loosely by DFT, which in a few left the potential's cell as it was.", "The states at the Fermi level are averaged over about 0.1 eV.", "A label such as La1 counts that element's sites, in the structure's order.", "The formation energy is relative to double hcp La and rhombohedral Sb.", "Our list of phases has no other structure of this formula, so none was compared."], "values": {"formation_energy_eV_per_atom": -0.324, "energy_above_hull_meV_per_atom": 83, "cohesive_energy_eV_per_atom": 4.08, "band_gap_eV": 0.0, "states_at_fermi_level_per_eV_per_atom": 0.97, "unenhanced_sommerfeld_coefficient_mJ_per_K2_per_mol_of_atoms": 2.28, "density_g_per_cm3": 6.81, "volume_Å3_per_atom": 33.34, "magnetic_order": "none", "formation_energy_with_spin_orbit_eV_per_atom": -0.322, "band_gap_with_spin_orbit_eV": 0.0, "states_at_fermi_level_with_spin_orbit_per_eV_per_atom": 0.97, "dimensions_of_bonding": 3, "is_polar": false, "nearest_neighbours_Å": {"La–La": 3.61, "La–Sb": 3.61}, "neighbours": {"La1": "12 La at 3.61 Å [cuboctahedron]", "La2": "10 La at 3.61 Å and 2 Sb at 3.61 Å [cuboctahedron]", "Sb": "12 La at 3.61 Å [cuboctahedron]"}, "lowest_mixture_of_other_formulas": [{"formula": "La", "share_of_atoms": 0.625}, {"formula": "La2Sb", "space_group": "I4/mmm", "share_of_atoms": 0.375, "formation_energy_eV_per_atom": -1.083, "structure_is_from": "the Materials Project"}], "energy_above_that_mixture_meV_per_atom": 83}, "structure": {"cell": {"a": 10.218}, "sites": [["La", "4a", 0, 0, 0], ["La", "24d", 0, 0.25, 0.25], ["Sb", "4b", 0.5, 0.5, 0.5]], "relaxed_in": "r²SCAN", "before_relaxation": {"source": "a calculated one from the Alexandria database", "space_group": "Fm-3m", "cell": {"a": 10.205}, "sites": [["La", "4a", 0, 0, 0], ["La", "24d", 0, 0.25, 0.25], ["Sb", "4b", 0.5, 0.5, 0.5]]}}, "notes_on_the_results": {"notes": ["No lower state came from starting with parallel or opposed spins."]}, "run_times": {"relaxation_and_ground_state": ["The learned potential PET-MAD, first guess at the structure, which DFT may not use (8 atoms): 14 s on 4 vCPUs (AMD EPYC).", "r²SCAN single point, 15 runs: from 7 s (8 atoms, 5×5×5 k-mesh, light settings) to 59 s (16 atoms, 64 k-points, spin-polarised, light settings) on 4 vCPUs (AMD EPYC), summing to 4.5 min.", "r²SCAN single point, 2 runs (16 atoms, 64 k-points, spin-polarised, light settings): 23 to 25 s each on 16 vCPUs (AMD EPYC).", "r²SCAN relaxation (8 atoms, 5×5×5 k-mesh, 4 steps): 14 s on 4 vCPUs (AMD EPYC).", "r²SCAN single point with band energies (8 atoms, 6×6×6 k-mesh, bands at 47 k-points): 20 s on 4 vCPUs (AMD EPYC).", "r²SCAN single point with density of states (8 atoms, 4×4×4 k-mesh, 8×8×8 k-mesh for the density of states): 12 s on 4 vCPUs (AMD EPYC).", "r²SCAN+SOC single point with density of states (8 atoms, 4×4×4 k-mesh, 8×8×8 k-mesh for the density of states): 19 s on 16 vCPUs (Intel Xeon).", "Together these used 40 vCPU-minutes."]}}